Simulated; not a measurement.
{"formula": "Ti11Co4Al9", "space_group": "Cmmm", "property": "altermagnetism and spin splitting", "method": {"name": "r²SCAN", "program": "The DFT code and BoltzTraP2 26.3.1", "known_error": "Its classing of a given order agreed with a second analysis for all 137 antiferromagnets in our tests, and r²SCAN overstated the largest splitting by 40% in the one metal that we set against photoemission (Yang et al., arXiv:2405.12575)."}, "notes": ["The remaining notes are on the crystal's structure and ground state.", "r²SCAN puts the magnetic metals Cr, Fe and Co too low in energy beside many of their compounds, so one that has been made can seem unstable, most of all where that element is among its competing phases.", "r²SCAN can give a metal moments that are too large, or that the real one lacks, and can choose the wrong order."], "caution": "Some of these results are doubtful; see the notes after them.", "values": {"is_altermagnet": true, "largest_spin_moment_within_a_sphere_μB": 0.84, "wave_type": "d", "mean_splitting_in_the_top_1_eV_of_filled_states_eV": 0.019, "mean_splitting_in_the_bottom_1_eV_of_empty_states_eV": 0.022, "largest_splitting_in_those_filled_states_eV": 0.167, "largest_spin_polarisation_of_a_current_percent": 9, "is_clearly_below_other_sorts_of_order": false, "best_other_order_less_best_altermagnet_meV_per_magnetic_atom": 3.3}, "structure": {"cell": {"a": 12.777, "b": 19.068, "c": 2.967}, "sites": [["Ti", "2a", 0, 0, 0], ["Ti", "4g", 0.3148, 0, 0], ["Ti", "4i", 0, 0.1554, 0], ["Ti", "4i", 0, 0.3766, 0], ["Ti", "8p", 0.2386, 0.1754, 0], ["Co", "8q", 0.1542, 0.3972, 0.5], ["Al", "2c", 0.5, 0, 0.5], ["Al", "8q", 0.1038, 0.2631, 0.5], ["Al", "8q", 0.147, 0.0716, 0.5]], "relaxed_in": "r²SCAN", "starting_structure": "a calculated one from the Alexandria database"}, "ground_state": {"method": "r²SCAN", "program": "dft", "energy_above_hull_meV_per_atom": 16, "magnetic_order": "antiferromagnetic"}, "notes_on_the_results": {"notes": ["Those differ slightly, which adds to the error of any difference between the runs, and can by itself fail a check.", "In the calculated order, spins are parallel out to 2.97 Å, and opposed in all of the Co–Co pairs at 3.92 Å and in all at 3.94 Å. The real crystal's pattern can be another.", "It is an altermagnet, of d-wave type. No translation or inversion takes one spin's atoms to the other's, but a twofold rotation does. So the two spins' bands are split, with a sign that changes across two surfaces through Γ. Of the orders that were searched, the best that isn't an altermagnet lies 6.7 meV per Co higher. That compares the best order of each sort on the structure and k-points of the search's rougher runs, and so leaves out what each gains by relaxing. The two oppose about the same shares of the near pairs of spins, so a list of orders by those shares may show them as one. An order that alternates from cell to cell is no altermagnet. For each of the 5 distinct ways to double the cell, the one that is most like this order was also run, with no atom moved from this order's own relaxed structure. The lowest of those, which alternates across the (110) planes, lies within 4 meV per Co of it, which is too close to rank. Of the others, 2 couldn't be compared, since they turned into an altermagnet as the electrons converged. The energy that is given for the best other order counts the lowest of the doubled cells too.", "The splittings leave out spin–orbit coupling, and are between each band and the same band of the other spin at its k-point. A mean splitting is over a mesh of 251 k-points that is skewed to keep off the planes where symmetry allows no splitting. The largest splitting found in the top 1 eV of the filled states is 0.17 eV, between −1.16 and −0.99 eV from the Fermi level, at the zone-boundary point k = (0.5, 0.5, 0.5). Bands are paired in order of energy, which understates a splitting where they cross. By BoltzTraP2, at 300 K and with one relaxation time for both spins, a current is polarised by up to 9%, one way roughly along [2 1 0] and the other way roughly along [2 −1 0]. Here k is in the reciprocal axes of the conventional cell."]}, "run_times": {"this_property": ["r²SCAN single point with band energies (24 atoms, 240 k-points, bands at 125 k-points, spin-polarised): 1.9 min on 16 vCPUs (Intel Xeon).", "BoltzTraP2, band interpolation and Boltzmann transport for one spin (24 atoms, 14 bands, 175 irreducible k-points): 2 s on 16 vCPUs (Intel Xeon).", "r²SCAN single point, 5 runs (spin-polarised): from 88 s to 11 min (both of those: 48 atoms, 80 k-points) on 16 vCPUs (Intel Xeon), summing to 25 min.", "r²SCAN single point, with its SCF unconverged, 2 runs (48 atoms, 80 k-points, spin-polarised): 31 to 41 min each on 16 vCPUs (Intel Xeon).", "r²SCAN single point, 2 runs (48 atoms, 80 k-points, spin-polarised): 34 to 38 min each on 32 vCPUs (Intel Xeon).", "Together these used 65 vCPU-hours."]}}